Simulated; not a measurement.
{"title": "Ca dissolved in Ni₂Si", "series": ["Ca in silicides, on a metal's site", "Ca in silicides, on a non-metal's site", "Guests in Ni₂Si, on the Ni site", "Guests in Ni₂Si, on the Si site"], "method": "Plane-wave PAW DFT in our DFT code, in a neutral periodic cell of the ideal crystal, of fixed size, at 0 K, with no zero-point energy or spin–orbit coupling. The learned potential PET-OMat-S 1.0 proposed starting structures, and gives none of the values. r²SCAN relaxed them with quicker settings: a 2×2×2 k-mesh, a smearing of 0.2 eV, coarser grids, larger cores for a host's late metals, and plane waves that fade out around 390 eV. r²SCAN's energies are single points at those structures, on a 7×7×6 mesh (interpolated from a coarser one) with that cutoff at 510 eV and a search for lower electronic and magnetic states, and are extrapolated from a smearing of 0.1 eV to none. PBEsol, RPBE and optB86b-vdW gave single points on the coarse mesh, with spin only where r²SCAN has moments and with those structures stretched to each one's own lattice, and take r²SCAN's correction for the mesh.", "definitions": "A solution energy is that of putting one guest atom in the crystal, and is positive where that costs energy. The guest comes from face-centred cubic Ca. A removed host atom goes to a reservoir at either of two limits. Each is where the host meets that pure element (face-centred cubic Ni; diamond-cubic Si) or, if that comes first, where the other element's vacancies cost nothing. Each method has its own limits, which are named as in r²SCAN. These are outer bounds, which ignore antisites, the host's other compounds and any that the guest would form. A relaxation volume is by how much the defect would swell the crystal at a fixed shape (which the bulk modulus also assumes), from the cell's pressure. The strain energy is roughly what that swelling would take off the solution energy, and hasn't been taken off. A route's highest saddle includes the making of any vacancy, and so is its activation energy in equilibrium, along its easiest direction. Routes and sites that aren't listed aren't compared, and may be lower.", "known_errors": "These solution energies haven't been checked against measurements. In compounds, activation energies were on average 51% off the measured ones, and 9 of 10 were too high. That misses our mark for the values. In tests, a final mesh 1.6 times as dense moved 9 solution energies by 0.03 eV on average (0.9% of their size, and 0.06 eV at most). Cells of twice the size moved 15 solution energies by 0.05 eV on average (1.4% of their size, and 0.19 eV at most). VASP in our DFT code's place moved 9 solution energies by 0.01 eV on average (0.3% of their size, and 0.03 eV at most).", "doubts": ["Some of these results are doubtful; see the notes after them."], "host": {"name": "Ni₂Si", "structure": "Co₂Si type", "space_group": "Pnma (62)", "r²SCAN lattice constants, Å": [4.93, 3.698, 7.01], "r²SCAN bulk modulus, GPa": 219, "supercell": "96 sites, at least 10.19 Å from their images", "formation energy, eV per atom": {"r²SCAN": -0.53, "PBEsol": -0.62, "RPBE": -0.51, "optB86b-vdW": -0.54}, "r²SCAN mean Bader charges, e": {"Ni": -0.28, "Si": 0.56}, "r²SCAN chemical potentials, in eV from the pure elements'": {"Ni-rich": {"Ni": 0.0, "Si": -1.58}, "Si-rich": {"Ni": -0.79, "Si": 0.0}}}, "sites": {"on the Ni site": {"solution energy, eV": {"against pure Ni": {"r²SCAN": 2.79, "PBEsol": 2.75, "RPBE": 2.49, "optB86b-vdW": 2.32}, "Ni-rich": {"r²SCAN": 2.79, "PBEsol": 2.75, "RPBE": 2.49, "optB86b-vdW": 2.32}, "Si-rich": {"r²SCAN": 2.0, "PBEsol": 1.82, "RPBE": 1.72, "optB86b-vdW": 1.51}}, "agreement": "r²SCAN, PBEsol, RPBE and optB86b-vdW put its value against pure Ni from 2.32 to 2.79 eV, a spread of 17% of r²SCAN's value.", "in r²SCAN": {"guest's nearest atoms' distances, Å": {"Si": [2.63, 2.63, 2.67, 2.72, 2.72, 3.29], "Ni": [2.64, 2.65, 2.65, 2.65, 2.69, 2.74, 2.74, 2.78, 3.2, 3.2]}, "guest's Bader charge, e": 1.16, "guest's Bader volume, Å³": 9.9, "guest's moment, μB": 0.0, "relaxation volume, Å³": 16.4, "those distances in the perfect crystal, Å": {"Si": [2.32, 2.32, 2.39, 2.55, 2.55], "Ni": [2.54, 2.54, 2.54, 2.54, 2.56, 2.61, 2.69, 2.69]}, "guest's distance from the site, Å": 0.07, "largest move of a host atom, Å": 0.39, "strain energy of the fixed cell, eV": 0.18, "atoms around the guest (x y z from it, Å)": "Si -1.63 1.97 -0.61; Si -1.63 -1.97 -0.61; Ni 1.60 1.85 -1.01; Ni 1.59 -1.85 -1.01; Ni 2.55 0.00 0.70; Ni 0.72 0.00 2.55; Si 1.09 0.00 -2.44; Ni -2.61 0.00 0.68; Si 1.33 1.93 1.38; Si 1.33 -1.93 1.38; Ni -1.09 -1.88 1.67; Ni -1.09 1.88 1.67; Ni -2.13 0.00 -1.78; Ni -0.46 1.74 -2.65; Ni -0.46 -1.74 -2.65; Si -1.58 0.00 2.88", "each Wyckoff site's energy over the lowest, with the quicker settings, eV": [["4c", 0.0], ["4c", 0.8]]}}, "on the Si site": {"solution energy, eV": {"against pure Si": {"r²SCAN": 2.87, "PBEsol": 2.93, "RPBE": 2.64, "optB86b-vdW": 2.38}, "Ni-rich": {"r²SCAN": 1.29, "PBEsol": 1.06, "RPBE": 1.09, "optB86b-vdW": 0.77}, "Si-rich": {"r²SCAN": 2.87, "PBEsol": 2.93, "RPBE": 2.64, "optB86b-vdW": 2.38}}, "agreement": "r²SCAN, PBEsol, RPBE and optB86b-vdW put its value against pure Si from 2.38 to 2.93 eV, a spread of 19% of r²SCAN's value.", "in r²SCAN": {"guest's nearest atoms' distances, Å": {"Ni": [2.48, 2.48, 2.55, 2.55, 2.55, 2.56, 2.58, 2.72, 2.73, 2.73, 3.13], "Si": [3.07, 3.09, 3.09, 3.09]}, "guest's Bader charge, e": 1.14, "guest's Bader volume, Å³": 10.1, "guest's moment, μB": 0.0, "relaxation volume, Å³": 12.4, "those distances in the perfect crystal, Å": {"Ni": [2.29, 2.29, 2.29, 2.3, 2.32, 2.32, 2.39, 2.55, 2.55, 2.68]}, "guest's distance from the site, Å": 0.12, "largest move of a host atom, Å": 0.29, "strain energy of the fixed cell, eV": 0.1, "atoms around the guest (x y z from it, Å)": "Ni 0.67 2.06 1.21; Ni 0.67 -2.06 1.21; Ni -1.31 2.03 -0.82; Ni -1.31 -2.03 -0.82; Ni -0.90 0.00 2.39; Ni -0.15 0.00 -2.55; Ni 2.57 0.00 0.23; Ni -2.70 0.00 0.30; Ni 1.24 -1.97 -1.43; Ni 1.24 1.97 -1.43; Si -2.36 0.00 -1.97; Si -1.99 -1.85 1.46; Si -1.99 1.85 1.46; Si 2.32 0.00 -2.05; Ni 1.64 0.00 2.67"}}}, "compared": {"Ni-rich": {"lowest of these sites": {"r²SCAN": "Si site", "PBEsol": "Si site", "RPBE": "Si site", "optB86b-vdW": "Si site"}, "each route's highest saddle over the guest on its lowest site, eV": {"by Ni vacancies": {"r²SCAN": 3.88, "PBEsol": 4.2, "RPBE": 3.57, "optB86b-vdW": 3.9}}}, "Si-rich": {"lowest of these sites": {"r²SCAN": "Ni site", "PBEsol": "Ni site", "RPBE": "Ni site", "optB86b-vdW": "Ni site"}, "each route's highest saddle over the guest on its lowest site, or in a pair with a vacancy where that lies lower, eV": {"by Ni vacancies": {"r²SCAN": 1.74, "PBEsol": 1.76, "RPBE": 1.49, "optB86b-vdW": 1.64}}, "such a pair's depth under the lowest site, with its vacancy paid for and with no clusters, eV": {"on Ni sites": {"r²SCAN": 0.16, "PBEsol": 0.2, "RPBE": 0.09, "optB86b-vdW": 0.1}}}}, "notes_on_the_results": {"doubts": ["The route by Ni vacancies has doubts, which its own record lists."]}, "run_times": ["r²SCAN relaxation of the perfect supercell, in our DFT code (96 atoms): 31 s on 16 vCPUs (AMD EPYC).", "r²SCAN single points at the full cutoff, on the fine mesh with a search for lower electronic states, and on the coarse mesh, in our DFT code, 3 runs (96 atoms): 29 to 30 s each on one H100.", "single points in PBEsol, RPBE, optB86b-vdW, in our DFT code, 3 runs (96 atoms): 11 to 16 s each on one H100.", "relaxations of a reference crystal or molecule in each functional, in our DFT code, 8 runs (1 to 12 atoms): 6 to 52 s each on 8 vCPUs (AMD EPYC).", "a search for single sites' forms with the learned potential PET-OMat-S 1.0, which only proposes structures, 2 runs (96 atoms): 51 to 73 s each on 4 vCPUs (Intel Xeon).", "r²SCAN relaxations of one site, in our DFT code, 2 runs (96 atoms): 39 to 71 s each on 8 vCPUs (AMD EPYC 9755)."]}